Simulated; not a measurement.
{"formula": "Rb2CaCe2Se6", "space_group": "C2/m", "property": "band gap", "method": {"name": "HSE06, without phonons or spin–orbit coupling, but for the values that name the coupling", "program": "dft", "known_error": "In our three tests on gaps that end in an empty f level, HSE06 without spin–orbit coupling lay 0 to 1.1 eV above the measured optical gap."}, "notes": ["Coordinates of k are in the reciprocal axes of the conventional cell.", "The remaining notes are on the crystal's structure and ground state.", "r²SCAN leaves the 4f electron of trivalent Ce at the Fermi level, which can make an insulator a metal. A partly filled 4f shell has several states in r²SCAN, and a calculation can end in one that is up to 0.1 eV per atom above the lowest."], "caution": "The crystal's structure or ground state is in some doubt; see the notes after the results.", "values": {"band_gap_eV": 2.06, "gap_type": "indirect, but nearly direct", "valence_top_at": "zone-boundary point k = (0.5, 0.5, 0)", "conduction_bottom_at": "zone-boundary point k = (0, 0, 0.5)", "least_direct_gap_eV": 2.09, "least_direct_gap_at": "zone-boundary point k = (0, 0, 0.5)", "band_gap_with_spin_orbit_eV": 1.98}, "structure": {"cell": {"a": 7.318, "b": 12.731, "c": 8.314, "beta": 106.41}, "sites": [["Rb", "4g", 0, 0.1622, 0], ["Ca", "2c", 0, 0, 0.5], ["Ce", "4h", 0, 0.3341, 0.5], ["Se", "4i", 0.2828, 0, 0.3052], ["Se", "8j", 0.2343, 0.1735, 0.6938]], "relaxed_in": "r²SCAN+rVV10", "starting_structure": "a calculated one from the Alexandria database"}, "ground_state": {"method": "r²SCAN+rVV10", "program": "dft", "energy_above_hull_meV_per_atom": 54, "band_gap_eV": 1.24, "magnetic_order": "none"}, "notes_on_the_results": {"notes": ["The gap with spin–orbit coupling is HSE06's, less the 0.08 eV that the coupling takes from the gap in r²SCAN on this structure.", "The remaining notes are on the crystal's structure and ground state.", "Its Ce comes out tetravalent, with no moment, which is doubtful in a compound without N, O, F or Cl: in our tests Ce was trivalent in all 30 such compounds that had a gap and a measured structure, though most of their formulas ask for that. So the real crystal, if it exists, may have moments on Ce, and then a narrower gap or none, whatever the method's usual error."]}, "run_times": {"this_property": ["HSE06 single point with band energies (11 atoms, 45 k-points, bands at 7 k-points): 5.3 min on 16 vCPUs (AMD EPYC).", "r²SCAN single point, 2 runs (11 atoms): 15 s (30 k-points) and 27 s (100 k-points) on 4 vCPUs (Intel Xeon).", "r²SCAN single point with band energies (11 atoms, 30 k-points, bands at 77 k-points): 12 s on 16 vCPUs (AMD EPYC).", "r²SCAN single point with band energies (11 atoms, 30 k-points, bands at 33 k-points): 36 s on 4 vCPUs (Intel Xeon).", "r²SCAN+SOC single point with band energies (11 atoms, 30 k-points, with a search for the band edges over many further k-points): 16 s on 16 vCPUs (AMD EPYC).", "Together these used 97 vCPU-minutes.", "Of these, the runs added for a study of the band edges with spin–orbit coupling (methods run: r²SCAN, r²SCAN+SOC) used 13 vCPU-minutes.", "A calculation may also rest on runs that weren't added for it."]}}